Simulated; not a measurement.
{"formula": "VRhPd", "space_group": "Cmcm", "property": "altermagnetism and spin splitting", "method": {"name": "r²SCAN", "program": "dft", "known_error": "Its classing of a given order agreed with a second analysis for all 137 antiferromagnets in our tests, so it is as sure as the calculated order and structure."}, "notes": ["The remaining notes are on the crystal's structure and ground state.", "r²SCAN can give a metal moments that are too large, or that the real one lacks, and can choose the wrong order."], "values": {"is_altermagnet": false, "largest_spin_moment_within_a_sphere_μB": 0.82}, "structure": {"cell": {"a": 2.783, "b": 13.829, "c": 4.331}, "sites": [["V", "4c", 0, 0.1034, 0.25], ["Rh", "4c", 0, 0.443, 0.25], ["Pd", "4c", 0, 0.7715, 0.25]], "relaxed_in": "r²SCAN", "starting_structure": "a calculated one from the Alexandria database"}, "ground_state": {"method": "r²SCAN", "program": "dft", "energy_above_hull_meV_per_atom": 34, "magnetic_order": "antiferromagnetic"}, "notes_on_the_results": {"notes": ["In the calculated order, spins are parallel out to 4.54 Å, and opposed in all of the V–V pairs at 4.80 Å and in none at 5.15 Å. The real crystal's pattern can be another.", "It isn't an altermagnet, since a translation takes one spin's atoms to the other's, which makes the two spins' bands the same at every k-point. None of the orders that were searched is one."]}}